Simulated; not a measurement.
{"formula": "CaYAgTe3", "space_group": "Pnma", "property": "orbital make-up of the electronic states", "method": {"name": "r²SCAN+rVV10, with Löwdin's projections of the states", "program": "our DFT code", "known_error": "In our tests on 61 crystals, our DFT code and VASP agreed within 0.05 eV on a centre and 1 point on a share nine times in ten, but another choice of orbitals often changes a share by 10 to 60% of itself, and typically moves a centre by 0.1 eV, or by 0.3 for an early metal's d and 0.7 for a metal's p."}, "notes": ["Our DFT code projects the states on free atoms' orbitals, made orthogonal by Löwdin's method, and our own script averages over energy, so counts and shares are approximate.", "A shell's centre is the mean energy of the middle 80% of its filled states, over all its element's atoms, and its marks are the means around their 10% and 90% points. Its count includes its share of the bonds, so a formally empty shell has one too.", "Energies are from the valence-band top, and states are counted down to −12 eV, or −17 for Y 4d, Te 5s and Te 5p. A shell may have gaps between its marks, so its centre is a mean and needn't be a level. Weight in a distant band can pull a mark far out, and the centre too.", "The shares of the highest filled and the lowest empty state are means over any states that are degenerate with them. Those within 0.3 eV can differ, since a flatter band nearby can outweigh that state.", "The rest of the states lies in shells that aren't named, such as most elements' outer s, or in no orbital, as between the atoms. Most metals' empty p shells aren't projected on, so their neighbours' counts and shares take in part of that weight.", "The empty d shell of Ca is projected on for the shares, and not for the counts.", "The d shells of Ca and Y are wide enough to take in part of the neighbours' states, so their weight in the filled states can be too high.", "These states are calculated without spin–orbit coupling, which would split Te 5p.", "The remaining notes are on the crystal's structure and ground state.", "r²SCAN+rVV10 puts Cu's and Ag's filled d levels too high, so such a compound's gap is typically 0.6 to 1.1 eV too narrow, and can close.", "With spin–orbit coupling a gap in r²SCAN+rVV10 is usually too narrow, so it needn't be nearer the real one than the gap without."], "caution": "The crystal's structure or ground state is in some doubt; see the notes after the results.", "values": {"filled_shells": {"Ag 4d": {"electrons_per_atom": 9.9, "centre_eV": -4.44, "lower_mark_eV": -5.1, "upper_mark_eV": -2.8}, "Y 4d": {"electrons_per_atom": 1.9, "centre_eV": null, "lower_mark_eV": null, "upper_mark_eV": -1.2}, "Te 5s": {"electrons_per_atom": 1.8, "centre_eV": -10.88, "lower_mark_eV": -11.3, "upper_mark_eV": -9.0}, "Te 5p": {"electrons_per_atom": 4.9, "centre_eV": -2.34, "lower_mark_eV": -4.3, "upper_mark_eV": -0.9}}, "shares_within_0.3_eV_of_the_valence_band_top_percent": {"Te 5p": 79, "Ag 4d": 10, "Ca 3d": 5, "Y 4d": 4, "the rest": 2}, "shares_within_0.3_eV_of_the_conduction_band_bottom_percent": {"Y 4d": 65, "Ca 3d": 17, "Te 5p": 8, "Ag 4d": 1, "Te 5s": 1, "the rest": 8}, "shares_of_the_highest_filled_state_percent": {"Te 5p": 84, "Ag 4d": 11, "Ca 3d": 2, "Y 4d": 2, "the rest": 1}, "shares_of_the_lowest_empty_state_percent": {"Y 4d": 66, "Ca 3d": 18, "Te 5p": 6, "Ag 4d": 1, "the rest": 8}}, "structure": {"cell": {"a": 14.267, "b": 4.287, "c": 11.607}, "sites": [["Ag", "4c", 0.0043, 0.25, 0.0838], ["Ca", "4c", 0.2826, 0.25, 0.554], ["Y", "4c", 0.4919, 0.25, 0.826], ["Te", "4c", 0.1257, 0.25, 0.8797], ["Te", "4c", 0.1482, 0.25, 0.2485], ["Te", "4c", 0.3848, 0.25, 0.0592]], "relaxed_in": "r²SCAN+rVV10", "starting_structure": "a calculated one from the Open Quantum Materials Database"}, "ground_state": {"method": "r²SCAN+rVV10", "program": "our DFT code", "energy_above_hull_meV_per_atom": 1, "magnetic_order": "none"}, "notes_on_the_results": {"notes": ["Part of Y 4d lies far down, among the s bands, which pull its lower mark down to −9.2 eV, and can pull its centre too, which comes out at −2.92 eV, so neither is given as a value.", "The remaining notes are on the crystal's structure and ground state.", "The ground state's band edges weren't searched for again with spin–orbit coupling, so its gap with that may be too wide."]}, "run_times": {"this_property": ["Our DFT code, r²SCAN+rVV10 single point with density of states, 2 runs (24 atoms, 54 k-points, 260-point k-mesh for the density of states): 2.2 to 2.6 min each on 16 vCPUs (Intel Xeon).", "Of these, the runs added for the analysis of the shells (methods run: r²SCAN+rVV10) used 42 vCPU-minutes.", "Of these, the runs added for the analysis of the band edges (methods run: r²SCAN+rVV10) used 35 vCPU-minutes.", "A calculation may also rest on runs that weren't added for it."]}}